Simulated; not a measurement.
{"formula": "EuMnO3", "space_group": "Pnma", "property": "relaxed structure and ground state", "method": {"name": "BLYP", "program": "dft", "in_general": "The crystal is relaxed with density functional theory in a plane-wave PAW code, using BLYP, a GGA functional, with spin. DFT starts from a learned potential's guess (PET-MAD or PET-OMat) where that lies near the starting structure, and from the starting structure too where the guess goes far. A few collinear magnetic orders are tried wherever a moment survives, and the relaxation keeps the starting symmetry unless such an order lowers it. All this is at 0 K, for perfectly ordered crystals, without zero-point energy, spin–orbit coupling, a Hubbard U or long-range dispersion forces.", "caveats": ["The ground state's runs didn't search the filling of the open d or f shell, so a state of lower energy, perhaps with a gap, may have been missed."]}, "notes": ["Eu's 4f electrons are in the valence. Functionals often place such levels poorly, and we haven't tested BLYP on them."], "caution": "Some of these results are doubtful; see the notes after them.", "structure": {"cell": {"a": 5.546, "b": 7.767, "c": 5.479}, "sites": [["Eu", "4c", 0.0407, 0.25, 0.4932], ["Mn", "4a", 0, 0, 0], ["O", "4c", 0.4856, 0.25, 0.5689], ["O", "8d", 0.2121, 0.5361, 0.7121]], "relaxed_in": "BLYP", "starting_structure": "a measured one from the Crystallography Open Database", "before_relaxation": {"space_group": "Pnma", "cell": {"a": 5.866, "b": 7.448, "c": 5.34}, "sites": [["Eu", "4c", 0.0759, 0.25, 0.4841], ["Mn", "4a", 0, 0, 0], ["O", "4c", 0.47, 0.25, 0.6], ["O", "8d", 0.1746, 0.5487, 0.7065]]}}, "values": {"volume_Å3_per_atom": 11.8, "density_g_per_cm3": 7.17, "formation_energy_eV_per_atom": -2.498, "band_gap_eV": 0.0, "magnetic_order": "ferrimagnetic", "net_spin_moment_μB_per_formula_unit": 3.01, "largest_atomic_spin_moment_μB": 6.26}, "measured": ["Measured at an unlisted temperature: a = 5.866 Å, b = 7.448 Å and c = 5.340 Å (Mori et al., Materials Letters 54, 238, 2002; COD 1531803). The relaxed volume is 1.2% larger. In the measured cell, the relaxed fractional coordinates put every atom within 0.25 Å of its measured place. One Eu atom's 8 nearest O in the measured crystal lie at a mean of 2.46 Å, and in the relaxed one the same atoms lie at a mean of 2.56 Å. Either the calculation or the measurement may be at fault, since published coordinates are often much less sure than the cell."], "notes_on_the_results": {"notes": ["Relaxed EuMnO₃: space group Pnma, 20 atoms in the primitive cell, 11.80 Å³ per atom, 7.17 g/cm³", "Neighbours: Eu has 10 O (8 at 2.42 to 2.70 and 2 at 3.10 to 3.11 Å) [2 more O at 3.30 Å]. Mn has 6 O (2 at 1.98 and 4 at 1.99 Å) [MnO₆ octahedron]. O1 has 2 Mn at 1.98 Å (158° apart) and 4 Eu (2 at 2.42 to 2.50 and 2 at 3.10 to 3.11 Å). O2 has 2 Mn at 1.99 Å (156° apart) and 3 Eu (1 at 2.45, 1 at 2.65 and 1 at 2.70 Å). The shortest Eu–Mn distance is 3.20 Å, Eu–Eu 3.85 Å and Mn–Mn 3.88 Å.", "DFT ends in this structure both from the starting structure and from a learned potential's guess.", "Formation energy: −2.498 eV per atom, from bcc Eu (space group Im-3m, antiferromagnetic in BLYP), α-Mn (space group I-43m, taken as ferrimagnetic, unlike the real metal) and O₂ molecules.", "A moment of about 6 μB marks Eu as trivalent, or nearly so. The real trivalent ion has no moment in its ground state, since its orbital moment, which is left out here, cancels its spin. Functionals also tend to put its one empty majority-spin 4f level too low, which can make a gap far too narrow.", "Magnetism: ferrimagnetic, with a net moment of 3.01 μB per formula unit (μ₀M = 0.594 T). Spins are opposed in all of the Eu–Mn pairs at 3.20 Å and in all at 3.34 Å. The pairs of Mn spins that O bridges at over 140° are Mn–O–Mn at 3.89 Å (156 to 158°). The moments within atomic spheres, whose radii are about 0.4 of each atom's shortest bond and so grow with it, are Eu 6.26, Mn −2.83, O1 −0.08, O2 −0.08 μB.", "This is the lowest state found from 42 collinear starts. On the structure relaxed from parallel spins, rougher runs with fewer k-points give the states these energies in meV per Eu or Mn atom, by the share of pairs that are opposed: this order (none of Mn–Mn at 3.90 Å, none of Eu–Eu at 3.86 Å, none at 3.92 Å and all of Eu–Mn at 3.22 Å), −22; none of Mn–Mn at 3.90 Å, half of Eu–Eu at 3.86 Å, half at 3.92 Å and 3/4 of Eu–Mn at 3.22 Å, −12.9; none of Mn–Mn at 3.90 Å, all of Eu–Eu at 3.86 Å, all at 3.92 Å and half of Eu–Mn at 3.22 Å, −7.4; parallel, 0; all of Mn–Mn at 3.90 Å, none of Eu–Eu at 3.86 Å, none at 3.92 Å and half of Eu–Mn at 3.22 Å, +48. With each relaxed and with the full k-points, this state lies 21 meV per Eu or Mn atom below parallel spins. The list leaves out further states, from −5.8 up.", "Band gap (BLYP): none, so it is a metal. The density of states at the Fermi level, averaged over about 0.1 eV, is 1.37 per eV per atom. Its spin polarisation is 73%, in favour of the majority spin. It isn't a half-metal: the majority spin has a gap of 0.12 eV, but the Fermi level lies 0.08 eV below it."], "on_the_method": {"caveats": ["A moment of about 6 μB marks Eu as trivalent, or nearly so. The real trivalent ion has no moment in its ground state, since its orbital moment, which is left out here, cancels its spin. Functionals also tend to put its one empty majority-spin 4f level too low, which can make a gap far too narrow."]}}, "run_times": {"this_calculation": ["BLYP single point, 27 runs (20 atoms, spin-polarised): from 20 s to 98 s (both of those: 72 k-points, light settings) on 4 vCPUs, summing to 17 min.", "BLYP single point, 19 runs (spin-polarised): from 8 s (20 atoms, 72 k-points, light settings) to 67 s (40 atoms, 36 k-points, light settings) on 16 vCPUs, summing to 6.3 min.", "BLYP relaxation, 4 runs (20 atoms, spin-polarised): from 20 s (72 k-points, 6 steps) to 42 s (200 k-points, 7 steps) on 16 vCPUs (AMD EPYC), summing to 1.9 min.", "BLYP single point with band energies, 2 runs (20 atoms, 392 k-points, spin-polarised): 13 s (bands at 11 k-points) and 38 s (bands at 180 k-points) on 16 vCPUs (AMD EPYC).", "Together these used 3.6 vCPU-hours."]}}